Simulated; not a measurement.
{"formula": "MnFe3Cr2(PO4)6", "space_group": "P1", "property": "band gap", "method": {"name": "HSE06, without phonons or spin–orbit coupling", "program": "dft", "known_error": "In our tests on 44 magnetic insulators of 3d metals, HSE06 missed the measured gap, mostly an edge of absorption, by 0.7 eV on average, and was usually too wide."}, "notes": ["The least direct gap is taken within one spin.", "HSE06's band edges were sought on its k-mesh, at points where the ground state's bands lie at or near their edges, and where its own levels pointed to a narrower gap. So a place that symmetry doesn't fix is usually taken from those bands, and is only rough.", "Excitations within a partly filled d shell can absorb light far below this gap.", "Coordinates of k are in the reciprocal axes of the conventional cell.", "The remaining notes are on the crystal's structure and ground state.", "r²SCAN+U can choose the wrong magnetic order, or give one to a crystal that really has none.", "With a U, an order of the d orbitals can distort a crystal far more than it really does."], "caution": "The crystal's structure or ground state is in some doubt; see the notes after the results.", "structure": {"cell": {"a": 8.241, "b": 8.297, "c": 8.349, "alpha": 61.59, "beta": 62.23, "gamma": 62.16}, "sites": [["Mn", "1a", 0, 0, 0], ["Fe", "1a", 0.2123, 0.2071, 0.2088], ["Fe", "1a", 0.5083, 0.4991, 0.5001], ["Fe", "1a", 0.7114, 0.7095, 0.7081], ["Cr", "1a", 0.3592, 0.3538, 0.3559], ["Cr", "1a", 0.8604, 0.8525, 0.8529], ["P", "1a", 0.1102, 0.4013, 0.8066], ["P", "1a", 0.3096, 0.9014, 0.6015], ["P", "1a", 0.4048, 0.8066, 0.1037], ["P", "1a", 0.6105, 0.3057, 0.9069], ["P", "1a", 0.8063, 0.1038, 0.4069], ["P", "1a", 0.9111, 0.6051, 0.3055], ["O", "1a", 0.0369, 0.2424, 0.8523], ["O", "1a", 0.1049, 0.9116, 0.7484], ["O", "1a", 0.1154, 0.4514, 0.2893], ["O", "1a", 0.1875, 0.3591, 0.9592], ["O", "1a", 0.2471, 0.8513, 0.0293], ["O", "1a", 0.2607, 0.4179, 0.6021], ["O", "1a", 0.2973, 0.1074, 0.4489], ["O", "1a", 0.3622, 0.9613, 0.1773], ["O", "1a", 0.3627, 0.7476, 0.5218], ["O", "1a", 0.4188, 0.6015, 0.2581], ["O", "1a", 0.4572, 0.2888, 0.1094], ["O", "1a", 0.4615, 0.8574, 0.6826], ["O", "1a", 0.5394, 0.3489, 0.7493], ["O", "1a", 0.6014, 0.2601, 0.4246], ["O", "1a", 0.6093, 0.7928, 0.9509], ["O", "1a", 0.686, 0.4599, 0.8656], ["O", "1a", 0.7562, 0.5334, 0.3396], ["O", "1a", 0.7682, 0.1009, 0.9187], ["O", "1a", 0.7944, 0.9494, 0.6125], ["O", "1a", 0.8401, 0.0291, 0.2593], ["O", "1a", 0.866, 0.6728, 0.4645], ["O", "1a", 0.9261, 0.7642, 0.1009], ["O", "1a", 0.9541, 0.605, 0.7943], ["O", "1a", 0.9636, 0.1793, 0.361]], "relaxed_in": "r²SCAN+U (U = 1.7 eV on Mn, 2.5 eV on Fe and 1 eV on Cr)", "starting_structure": "a calculated one from the Materials Project"}, "values": {"band_gap_eV": 2.95, "gap_type": "indirect", "valence_top_at": "zone-boundary point k = (0, 0.5, 0)", "conduction_bottom_at": "Γ", "least_direct_gap_eV": 2.99, "least_direct_gap_at": "near k = (0.02, 0.29, 0.26)", "sizes_of_the_largest_moments_within_atomic_spheres_μB": {"Fe": 4.0, "Mn": 3.27, "Cr": 2.53}}, "ground_state": {"method": "r²SCAN+U", "program": "dft", "energy_above_hull_meV_per_atom": 55, "band_gap_eV": 1.35, "magnetic_order": "ferrimagnetic"}, "notes_on_the_results": {"notes": ["Both edges belong to the minority spin.", "The remaining notes are on the crystal's structure and ground state.", "The crystal's relaxation began in space group R3 with 36 atoms in the primitive cell, and didn't keep that symmetry."]}, "run_times": {"this_property": ["HSE06 single point with band energies (36 atoms, 3×3×3 k-mesh, bands at 10 k-points, spin-polarised): 3.2 min on 16 vCPUs (AMD EPYC)."]}}